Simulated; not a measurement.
{"formula": "RbYbSb", "space_group": "P4/nmm", "property": "spin–orbit splittings at the band edges", "method": {"name": "r²SCAN with spin–orbit coupling", "program": "our DFT code", "known_error": "In our tests on 11 semiconductors with no atom heavier than tellurium, r²SCAN's split-off energies were typically 5% under the measured ones (in Carrier and Wei, arXiv:cond-mat/0403409), while its gaps are usually too narrow, and its spin splittings have had only one test against measurement (Sakano et al., arXiv:1205.3005)."}, "notes": ["The bands, and so the gap, were made self-consistent with spin–orbit coupling, with no atom moved.", "The remaining notes are on the crystal's structure and ground state.", "r²SCAN binds trivalent Yb too weakly, by about 0.6 eV for each Yb atom beyond its usual error, and divalent YbCl₂ by 0.4, in our tests against measurement.", "r²SCAN puts ytterbium's filled 4f states too high, so the real gap may be much wider than r²SCAN's.", "With spin–orbit coupling a gap in r²SCAN+rVV10 is usually too narrow, so it needn't be nearer the real one than the gap without."], "values": {"r²SCAN_gap_without_the_coupling_eV": 0.22, "r²SCAN_gap_with_the_coupling_eV": 0.0}, "structure": {"origin_choice": 2, "cell": {"a": 5.262, "c": 8.531}, "sites": [["Rb", "2c", 0.25, 0.25, 0.3655], ["Yb", "2a", 0.75, 0.25, 0], ["Sb", "2c", 0.25, 0.25, 0.8019]], "relaxed_in": "r²SCAN+rVV10", "starting_structure": "a calculated one from the Open Quantum Materials Database"}, "ground_state": {"method": "r²SCAN+rVV10", "program": "our DFT code", "energy_above_hull_meV_per_atom": 0, "magnetic_order": "none"}, "repeats": [{"of": "a study of the band edges with spin–orbit coupling", "report": ["VASP calculated the crystal again in r²SCAN with spin–orbit coupling, self-consistently and with no atom moved. VASP's levels were taken at the k-points of our DFT code's edges. The bands without the coupling are our DFT code's.", "Band gap with the coupling: none, or under 0.05 eV. So the crystal has no band edges to tell of in this functional."]}], "notes_on_the_results": {"notes": ["With the coupling any gap is under 0.05 eV in this functional, so there are no band edges to tell of.", "The remaining notes are on the crystal's structure and ground state.", "Spin–orbit coupling takes the ground state's density of states at the Fermi level from 0.00 to 12.29 per eV per atom."]}, "run_times": {"this_property": ["Our DFT code, r²SCAN single point, 2 runs (6 atoms): 8 s (36 k-points) and 14 s (150 k-points) on 4 vCPUs (Intel Xeon).", "Our DFT code, r²SCAN single point with band energies, 2 runs (6 atoms, 100 k-points): 22 s (bands at 39 k-points) and 27 s (bands at 80 k-points) on 4 vCPUs (Intel Xeon).", "Our DFT code, r²SCAN+SOC single point with band energies (6 atoms, 64 k-points, with a search for the band edges over many further k-points): 13 s on 16 vCPUs (Intel Xeon).", "Together these used 8.2 vCPU-minutes."]}}